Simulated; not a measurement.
{"material": "amorphous Ta₈₀Ge₂₀ oxide", "nominal_atomic_percent": {"Ge": 5.88, "O": 70.59, "Ta": 23.53}, "how_its_cells_were_made": "The learned potential PET-MAD-S 1.6 cooled 6 melts of about 102 atoms (starting temperature 3800 to 4400 K) at 84 to 97 K/ps, with its pressure corrected to DFT's, to 45% of their starting temperature, and then to 300 K in a few ps. VASP, in r²SCAN+rVV10 without spin, then relaxed each glass's atoms and volume at 0 K. Springs kept the hot anions from pairing. So fast a quench leaves more disorder than a real glass has, and the composition may really crystallise or unmix.", "cell": "Number 4 of 6. One cell's values scatter about the glass's.", "atoms_in_the_cell": {"Ge": 6, "O": 72, "Ta": 24}, "structure": {"method": "A learned potential's quench, last relaxed in r²SCAN+rVV10 by our DFT code.", "cubic_cell_side_angstrom": 11.101, "positions_angstrom": {"Ge": [[1.28, 0.65, 3.4], [5.06, 0.39, 4.36], [8.93, 3.86, 1.47], [10.77, 5.53, 5.05], [5.58, 9.01, 9.32], [0.82, 3.32, 0.38]], "O": [[3.88, 6.43, 0.21], [9.27, 7.12, 10.54], [5.44, 1.89, 3.31], [10.6, 3.5, 1.62], [7.63, 10.29, 10.61], [7.09, 2.19, 7.46], [3.4, 7.92, 6.35], [1.32, 10.15, 4.18], [9.83, 9.35, 0.14], [4.62, 10.3, 3.14], [0.83, 1.73, 10.73], [8.98, 3.78, 8.44], [0.41, 1.81, 4.35], [9.2, 10.7, 6.35], [4.77, 3.65, 1.19], [2.92, 5.64, 8.36], [7.81, 8.48, 6.23], [4.86, 10.17, 10.39], [2.58, 2.92, 5.89], [6.74, 2.0, 10.15], [2.95, 1.23, 3.6], [2.14, 4.17, 10.55], [3.92, 10.52, 5.5], [0.98, 9.66, 10.39], [8.19, 6.25, 8.29], [8.16, 2.2, 4.87], [1.37, 5.29, 4.95], [2.16, 6.09, 2.24], [6.0, 6.58, 6.94], [0.68, 8.26, 1.75], [4.98, 3.94, 7.29], [10.15, 1.81, 7.01], [3.55, 4.1, 3.66], [3.27, 8.95, 1.23], [9.83, 6.54, 6.09], [8.36, 4.43, 3.05], [6.1, 8.69, 1.22], [1.83, 7.85, 4.44], [1.17, 0.73, 6.76], [0.69, 9.34, 6.64], [8.36, 4.65, 0.02], [5.97, 4.05, 4.58], [4.44, 1.59, 8.58], [1.98, 2.94, 1.71], [8.24, 7.64, 1.9], [7.28, 6.51, 4.45], [3.83, 5.47, 5.73], [10.43, 0.31, 9.21], [5.81, 10.08, 7.89], [3.92, 0.89, 1.05], [4.39, 7.82, 8.85], [1.36, 7.03, 10.41], [6.93, 8.97, 3.73], [10.23, 9.02, 8.43], [4.83, 1.59, 5.86], [6.39, 5.89, 1.47], [10.34, 3.86, 5.59], [5.78, 4.53, 9.7], [0.94, 3.74, 7.77], [7.91, 4.62, 6.17], [6.65, 11.08, 5.06], [2.96, 10.2, 7.69], [10.59, 6.62, 3.63], [10.87, 6.27, 8.75], [6.46, 0.19, 1.59], [9.7, 9.39, 3.94], [7.72, 2.5, 1.69], [6.84, 7.94, 9.89], [9.43, 0.89, 0.6], [4.6, 6.89, 3.41], [0.69, 0.16, 1.84], [10.87, 4.37, 10.31]], "Ta": [[2.31, 9.38, 5.8], [10.67, 10.82, 7.47], [2.33, 7.4, 0.89], [4.34, 3.54, 5.54], [3.01, 5.93, 3.97], [3.66, 2.34, 2.14], [1.29, 5.02, 9.05], [7.57, 0.88, 0.31], [4.82, 10.16, 1.25], [0.16, 8.36, 3.5], [6.56, 7.3, 2.97], [5.83, 2.85, 8.67], [4.42, 0.1, 7.34], [4.22, 6.63, 7.39], [0.76, 2.5, 6.14], [9.26, 5.31, 9.53], [10.85, 8.22, 9.92], [11.09, 0.1, 11.1], [8.01, 8.49, 0.24], [5.23, 5.17, 0.29], [8.08, 9.81, 5.01], [7.16, 3.03, 3.61], [8.67, 3.0, 6.7], [7.89, 6.52, 6.41]]}}, "density": {"method": "The volume that VASP's r²SCAN+rVV10 gave after the learned potential's quench.", "known_error": "It was 4% from the measured density (root mean square) in 45 oxide glasses and dense films.", "g_per_cm3": 7.2}, "thermal_conductivity": {"method": "Calculated by the harmonic theory of Allen and Feldman, in r²SCAN+rVV10 without spin, by our plane-wave PAW DFT code. That relaxed the cell's atoms again at its volume, to 0.003 eV/Å, and found its force constants by perturbation theory, at 500 eV and Γ. They were interpolated to 4×4×4 wavevectors, with the long-ranged forces of the Born charges. A mode's diffusivity sums its couplings to the others by the heat flux, and we gave that sum's delta function a Gaussian's standard deviation of 1.1 meV, which is four spacings of the lower half of the modes. The modes have Bose–Einstein statistics, and the structure is frozen at every temperature. Anharmonicity, the long free paths of sound waves, any electrons' heat and a film's interfaces are left out.", "known_error": "It usually reads low, and it failed its check on films. For about 55 bulk oxide glasses at room temperature, it gave a median 0.8 of the measured value, and 0.65 to 1.1 for eight in ten. About a quarter of those were measured as diffusivities, which we multiplied by our own heat capacities. For 19 oxide and nitride films the median was 0.8 too, but that range was 0.5 to 1.6, and it predicted the changes between one laboratory's films no better than assuming none. In–Zn and In–Ga–Zn oxides read 0.45 to 0.75, and no oxide of Hf or Zr could be checked. Other temperatures are nearly unchecked, and the cold values can be much lower still, as Si₃N₄'s was at 100 K.", "at_300_k_w_per_m_k": 0.682, "along_x_y_and_z_at_300_k_w_per_m_k": [0.674, 0.699, 0.673], "by_temperature_w_per_m_k": {"100 K": 0.376, "150 K": 0.495, "200 K": 0.578, "250 K": 0.637, "300 K": 0.682, "400 K": 0.741, "500 K": 0.776, "600 K": 0.798}}, "dielectric_response": {"method": "Perturbation theory in r²SCAN+rVV10 by our DFT code, on a shifted 2×2×2 mesh, with the ions' part from the harmonic modes at Γ. One soft mode can dominate that part in a cell.", "known_error": "These weren't themselves checked against measurements. In 356 oxide cells both constants were a median 2% above those of a method in VASP, whose static constant erred by about 25% against measured oxides. That one was 1.6 to 1.8 times too high for five of nine films with much La or Zr, and only 0.4 to 0.6 of the four highest measured constants, those of Nb₂O₅, SrTa₂O₆, LaLuO₃ and a bismuth borate.", "electronic_dielectric_constant": 4.22, "static_dielectric_constant": 17.1, "mean_born_charges_e": {"Ge": 4.07, "O": -2.41, "Ta": 6.23}}, "run_times": ["r²SCAN+rVV10 relaxation, perturbation theory with a field and Allen–Feldman sums in our DFT code (102 atoms): 583 s on 16 vCPUs (AMD EPYC)."]}